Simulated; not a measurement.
{"formula": "BaCuB2O5", "space_group": "C2", "property": "the electronic and static permittivities, Born charges and optical vibrations at Γ", "method": {"name": "the dielectric response, starting from the crystal as relaxed in r²SCAN", "program": "our DFT code", "run_in": "PBEsol+U", "as_run": ["Perturbation theory here doesn't take r²SCAN with spin, so the crystal was relaxed again in PBEsol+U, with a U of 7 eV on Cu. Its cell is then 1.2% smaller, and its gap on the k-mesh is 1.79 eV."], "by_quantity": ["birefringence: PBEsol+U, of the electrons alone, at long wavelengths, on the crystal relaxed again in that, with a U of 7 eV on Cu; in size", "electronic permittivity, static permittivity: PBEsol+U, on the crystal relaxed again in that, with a U of 7 eV on Cu", "refractive index: PBEsol+U, of the electrons alone, at long wavelengths, on the crystal relaxed again in that, with a U of 7 eV on Cu"], "in_general": "Perturbation theory gives the electronic permittivity and Born charges, without dispersion corrections. Where it can't take the ground state's functional, the crystal is relaxed in another. Harmonic vibrations give the ions' part. Against measurements, r²SCAN's electronic permittivity was typically 5% off (HSE06's 2%), at worst 31% high or 66% low, and the top frequency 3%. Across 120 crystals, r²SCAN's static permittivity was typically 4% off below 20, and 21% above. Our DFT code gives the electrons' response and force constants. A repeat uses VASP. Our own scripts take slopes where VASP gives only forces or Berry phases, impose symmetry and sum rules, find the modes, and apply Gonze and Lee's formulas.", "caveats": ["In our tests on other crystals, without a U, PBEsol's electronic permittivity was typically 10% above measurement, and more at narrow gaps."]}, "notes": ["Our DFT code calculated the response to a field and the vibrations at Γ by perturbation theory in PBEsol+U, for the relaxed crystal, in its magnetic order."], "values": {"electronic_permittivity": 3.47, "static_permittivity": 8.6, "refractive_index": 1.864, "birefringence": 0.313, "lowest_optical_vibration_at_Γ_in_cm⁻¹": 90, "highest_vibration_at_Γ_without_the_longitudinal_shift_in_cm⁻¹": 1335, "highest_vibration_at_Γ_with_the_longitudinal_shift_in_cm⁻¹": 1438}, "structure": {"cell": {"a": 6.47, "b": 9.159, "c": 4.02, "beta": 96.25}, "sites": [["Ba", "2a", 0, 0, 0], ["Cu", "2b", 0, 0.5893, 0.5], ["B", "4c", 0.1795, 0.3043, 0.405], ["O", "2b", 0, 0.2343, 0.5], ["O", "4c", 0.1867, 0.7243, 0.7559], ["O", "4c", 0.2157, 0.4482, 0.4708]], "relaxed_in": "r²SCAN", "starting_structure": "a measured one from the Crystallography Open Database"}, "notes_on_the_results": {"notes": ["Perturbation theory here doesn't take r²SCAN with spin, so the crystal was relaxed again in PBEsol+U, with a U of 7 eV on Cu. Its cell is then 1.2% smaller, and its gap on the k-mesh is 1.79 eV. In our tests on other crystals, without a U, PBEsol's electronic permittivity was typically 10% above measurement, and more at narrow gaps.", "Electronic permittivity ε∞, with the ions held: 3.98 along b, and from 2.83 to 3.61 in the plane of a and c, with a mean of 3.47. Well below the gap and above the vibrations, the mean gives a refractive index of 1.864, and the birefringence is 0.313.", "Born charges in e, as means over directions: Ba +2.71 (principal values +2.50, +2.65 and +2.97), Cu +1.88 (principal values +0.90, +2.37 and +2.37), B +2.10 (principal values +0.42, +2.64 and +3.24), O1 −1.69 (principal values −2.80, −1.56 and −0.73), O2 −1.83 (principal values −2.87, −1.41 and −1.20), O3 −1.72 (principal values −2.49, −1.56 and −1.11).", "Static permittivity, with the ions free and the cell held: 10.6 along b, and from 6.79 to 8.37 in the plane of a and c, with a mean of 8.57. Of the 5.10 that the ions add to the mean, 1.35 comes from the vibration at 90 cm⁻¹ (kinetic energy 53% Ba, 24% Cu and 19% O), 0.63 from that at 127 cm⁻¹ (36% O, 31% Ba and 26% Cu) and 0.49 from that at 195 cm⁻¹ (81% O and 11% Cu). The polar vibrations' mean frequency, weighted by what each adds and taken over inverse squares, is 130 cm⁻¹.", "Optical vibrations at Γ, without the longitudinal shift, run from 90 to 1335 cm⁻¹, and number 24. The lowest one's kinetic energy is 53% Ba, 24% Cu and 19% O, and the highest one's 75% B and 25% O. With the field that a long polar wave brings, the highest frequency in any direction is 1438 cm⁻¹."]}, "run_times": {"this_calculation": ["Our DFT code, PBEsol+U single point, 5 runs (9 atoms, spin-polarised): from 8 s (40 k-points, light settings) to 57 s (324 k-points) on 4 vCPUs (Intel Xeon), summing to 2.1 min.", "Our DFT code, PBEsol+U search for the lowest filling of the orbitals, 2 runs (9 atoms, 24 k-points, spin-polarised, light settings): 7 to 9 s each on 4 vCPUs (Intel Xeon).", "Our DFT code, PBEsol+U relaxation (9 atoms, 80 k-points, spin-polarised, 8 steps): 2.0 min on 4 vCPUs (Intel Xeon).", "Our DFT code, PBEsol+U single point with band energies (9 atoms, 324 k-points, bands at 174 k-points, spin-polarised): 22 s on 16 vCPUs (Intel Xeon).", "Our DFT code, PBEsol+U single point with band energies, 2 runs (9 atoms, 324 k-points, spin-polarised): 58 s (bands at 10 k-points) and 70 s (bands at 36 k-points) on 4 vCPUs (Intel Xeon).", "Our DFT code, PBEsol+U DFPT Γ-point phonons, permittivity and Born charges with their ground state (9 atoms, 120 k-points, 480-point k-mesh for the field's response in a reduced basis, spin-polarised): 2.5 min on 16 vCPUs (AMD EPYC).", "Together these used 71 vCPU-minutes."]}}